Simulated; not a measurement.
{"formula": "ScMgSn", "space_group": "Pnma", "property": "relaxed structure and formation energy", "method": {"name": "r²SCAN", "program": "dft", "known_error": "On alloys and other crystals with few anions or none in our tests, it missed measured formation enthalpies by 0.05 eV per atom and volumes by 1.5% on average. Its competing phases and elements may have used any of our builds. Put on one zero, their energies agreed within 0.13 meV per atom in nine of ten, but about one magnetic run in fifty ended in another state."}, "notes": ["A learned potential took the relaxation's first steps, and DFT finished it. No distortion of lower symmetry was looked for, except any that an order of spins or orbitals brings, so the crystal may be unstable against one.", "The values with spin–orbit coupling rest on a further run, with no atom moved and the spins started along c. All the others leave it out.", "The hull is built from a list of measured and predicted phases of these elements, in the same method. Most of those were relaxed by a learned potential and then loosely by DFT, which in a few left the potential's cell as it was.", "In our tests the cohesive energies of 22 transition metals missed by 0.4 eV per atom on average, and a compound carries its elements' errors in proportion.", "The states at the Fermi level are averaged over about 0.1 eV.", "The formation energy is relative to hcp Sc (ferromagnetic in r²SCAN, unlike the real metal; the moments lower that metal by about 40 meV per Sc atom), hcp Mg and grey Sn.", "r²SCAN puts grey tin, the reference for Sn, about 0.1 eV per atom too far below white tin, the metal (against the real difference in Mehl et al., arXiv:2010.07168). So a metal's formation energy can be about 0.1 eV too high for each Sn atom, as our fit to measured intermetallics also finds, with a wide scatter. That changes its energy above the hull only where elemental Sn is a competing phase."], "caution": "Some of these results are doubtful; see the notes after them.", "structure": {"cell": {"a": 7.166, "b": 4.339, "c": 8.824}, "sites": [["Sc", "4c", 0.0383, 0.25, 0.1739], ["Mg", "4c", 0.1449, 0.25, 0.5593], ["Sn", "4c", 0.2483, 0.25, 0.87]], "relaxed_in": "r²SCAN", "before_relaxation": {"source": "a calculated one from the Alexandria database", "space_group": "Pnma", "cell": {"a": 7.125, "b": 4.375, "c": 8.859}, "sites": [["Sc", "4c", 0.0408, 0.25, 0.1756], ["Mg", "4c", 0.1453, 0.25, 0.5582], ["Sn", "4c", 0.2452, 0.25, 0.8694]]}}, "values": {"formation_energy_eV_per_atom": -0.484, "energy_above_hull_meV_per_atom": 47, "cohesive_energy_eV_per_atom": 3.48, "band_gap_eV": 0.0, "states_at_fermi_level_per_eV_per_atom": 0.57, "unenhanced_sommerfeld_coefficient_mJ_per_K2_per_mol_of_atoms": 1.34, "density_g_per_cm3": 4.55, "volume_Å3_per_atom": 22.87, "magnetic_order": "ferromagnetic", "kind_of_order_is_decided_in_this_method": true, "net_moment_μB_per_formula_unit": 0.44, "formation_energy_with_spin_orbit_eV_per_atom": -0.485, "band_gap_with_spin_orbit_eV": 0.0, "states_at_fermi_level_with_spin_orbit_per_eV_per_atom": 0.57, "dimensions_of_bonding": 3, "is_polar": false, "nearest_neighbours_Å": {"Mg–Sn": 2.84, "Sc–Sn": 3.01}, "neighbours": {"Sc": "5 Sn (2 at 3.01, 1 at 3.08 and 2 at 3.17 Å) and 6 Mg (2 at 3.30, 2 at 3.46 and 2 at 3.49 Å)", "Mg": "4 Sn (3 at 2.84 and 1 at 2.91 Å), 2 Mg at 3.18 Å and 6 Sc (2 at 3.30, 2 at 3.46 and 2 at 3.49 Å)", "Sn": "4 Mg (3 at 2.84 and 1 at 2.91 Å) and 5 Sc (2 at 3.01, 1 at 3.08 and 2 at 3.17 Å)"}, "shortest_distances_of_other_pairs_Å": {"Sc–Sc": 3.8}, "lowest_mixture_of_other_formulas": [{"formula": "Sc5Sn3", "space_group": "P6_3/mcm", "share_of_atoms": 0.444, "formation_energy_eV_per_atom": -0.753, "structure_is_from": "the Materials Project"}, {"formula": "Mg2Sn", "space_group": "Fm-3m", "share_of_atoms": 0.333, "formation_energy_eV_per_atom": -0.26, "structure_is_from": "the Materials Project"}, {"formula": "ScMg2Sn", "space_group": "P4/mmm", "share_of_atoms": 0.222, "formation_energy_eV_per_atom": -0.404, "structure_is_from": "OQMD"}], "energy_above_that_mixture_meV_per_atom": 27}, "notes_on_the_results": {"notes": ["The crystal lies 47 meV per atom above another structure of this formula, one from our own calculations in space group I4/mmm. That structure has a formation energy of −0.531 eV per atom and 22.9 Å³ per atom, and is listed with 6 atoms in its primitive cell. On its own mesh of k-points, that structure's gap is zero in r²SCAN.", "DFT often gives a metal weak moments that the real one lacks, so this one's may not be real."]}, "run_times": {"relaxation_and_ground_state": ["The learned potential PET-MAD, first guess at the structure, which DFT may not use (12 atoms): 15 s on 4 vCPUs (AMD EPYC).", "r²SCAN single point, 8 runs (12 atoms): from 15 s (120 k-points, light settings) to 51 s (128 k-points, spin-polarised, light settings) on 4 vCPUs (Intel Xeon), summing to 5.3 min.", "r²SCAN single point, 9 runs: from 8 s (12 atoms, 120 k-points, spin-polarised, light settings) to 70 s (24 atoms, 64 k-points, spin-polarised, light settings) on 16 vCPUs, summing to 3.8 min.", "r²SCAN relaxation, 2 runs (12 atoms): 16 s (320 k-points, 4 steps) and 19 s (144 k-points, spin-polarised, 5 steps) on 16 vCPUs.", "r²SCAN single point with band energies (12 atoms, 320 k-points, bands at 174 k-points, spin-polarised): 32 s on 16 vCPUs (AMD EPYC).", "r²SCAN single point with density of states (12 atoms, 72 k-points, 576-point k-mesh for the density of states, spin-polarised): 20 s on 16 vCPUs (Intel Xeon).", "r²SCAN+SOC single point with density of states (12 atoms, 72 k-points, 576-point k-mesh for the density of states): 60 s on 16 vCPUs (Intel Xeon).", "Together these used 2.0 vCPU-hours."]}}